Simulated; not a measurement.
{"stack": "monoclinic HfO₂(010) between W(110) electrodes with 5.6 more O per nm²", "model": "The clean cell has 255 atoms and an area of 107 Å², with sides of 10.6 and 10.2 Å. It repeats the electrode and the oxide with no vacuum, so it's a shorted capacitor with two interfaces, whose outer planes of metal are 21.5 Å apart. The electrode is 5 atomic planes of bcc W(110). It's strained by +1.9% and −1.6% in the plane, to fit the oxide, which has r²SCAN's lattice. The oxide has 6 O atoms beyond its formula for each interface. From interface 1 to 2, its planes of 8 cations have 14, 16, 16, 16, 16, 16, 16 and 14 O atoms before, between and after them. The learned potential PET-MAD annealed its faces from 2200 K, with springs that kept the electrode whole and the layers from mixing. r²SCAN took the lowest of 3 such stacks, tried 28 local disturbances on it (none of the last round lowered it by over 0.06 eV), and relaxed its atoms and period. It is one model, and a real interface has many structures.", "method": "Plane-wave PAW DFT, with waves that fade out about a cutoff of 510 eV and end at 561, a shifted 2×2×1 k-mesh and 0.2 eV of Gaussian smearing, extrapolated to none. The meta-GGA r²SCAN relaxed all the atoms. The screened hybrid HSE06, the meta-GGA LAK and the GGA PBEsol are single points on its structures. Each functional's last run had a search for lower electronic states, and a free spin unless a note says otherwise. A hybrid gives the oxide the widest gap of these, and is the least suited to the metal. The edges of monoclinic HfO₂ are its own crystal's, unstrained, over the whole zone and with r²SCAN's shift from spin–orbit coupling. The edges are lined up by the potential at the oxide's inner atoms, and followed along its slope to 2 Å from the metal's outer plane.", "known_errors": "Against 10 measured barriers for electrons, in stacks with stoichiometric interfaces, HSE06 was 1.34 eV off on average (42% of their size), mostly too low. That failed our check, as it did no better between like cases than predicting no change. Against 8 measured barriers for electrons, in stacks with oxidised interfaces, HSE06 was 0.80 eV off on average (25% of their size), mostly too low. That failed our check, as it did no better between like cases than predicting no change. A defect's shift of the barrier had the measured sign in 9 of 9 cases in HSE06, as a median over sites, though 7 of those medians were under 0.1 eV. No formation energy or size of a shift was checked.", "barriers_from_the_fermi_level_eV": {"interface 1": {"electrons": {"HSE06": 1.46, "LAK": 1.19, "r²SCAN": 1.08, "PBEsol": 0.84}, "holes": {"HSE06": 4.23, "LAK": 3.62, "r²SCAN": 3.5, "PBEsol": 3.14}}, "interface 2": {"electrons": {"HSE06": 1.95, "LAK": 1.65, "r²SCAN": 1.51, "PBEsol": 1.22}, "holes": {"HSE06": 3.73, "LAK": 3.15, "r²SCAN": 3.07, "PBEsol": 2.76}}}, "rise_of_an_electron's_energy_towards_interface_2_eV_per_nm": {"HSE06": {"monoclinic HfO₂(010)": 0.28}, "LAK": {"monoclinic HfO₂(010)": 0.26}, "r²SCAN": {"monoclinic HfO₂(010)": 0.25}, "PBEsol": {"monoclinic HfO₂(010)": 0.22}}, "bader_electrons_gained_by_the_electrode_per_nm2_of_interface": {"HSE06": -7.38, "LAK": -7.48, "r²SCAN": -7.27, "PBEsol": -6.94}, "states_at_the_fermi_level_per_eV_and_oxide_atom_by_distance_from_interface_1": {"HSE06": {"2 Å": 0.062, "5 Å": 0.002, "8 Å": 0.0, "11 Å": 0.0, "14 Å": 0.0, "16 Å": 0.002, "19 Å": 0.073}, "LAK": {"2 Å": 0.08, "5 Å": 0.003, "8 Å": 0.0, "11 Å": 0.0, "14 Å": 0.0, "16 Å": 0.004, "19 Å": 0.088}, "r²SCAN": {"2 Å": 0.086, "5 Å": 0.004, "8 Å": 0.0, "11 Å": 0.0, "14 Å": 0.0, "16 Å": 0.005, "19 Å": 0.094}, "PBEsol": {"2 Å": 0.103, "5 Å": 0.007, "8 Å": 0.0, "11 Å": 0.0, "14 Å": 0.0, "16 Å": 0.006, "19 Å": 0.109}}, "bonds_from_the_electrode_to_the_oxide_in_r²SCAN": {"interface 1": {"W–O": {"per_nm2": 27.1, "mean_angstrom": 2.18}}, "interface 2": {"W–O": {"per_nm2": 23.4, "mean_angstrom": 2.15}}}, "structure_in_r²SCAN": {"lattice_angstrom": [[10.59, 0.0, 0.0], [-1.682, 10.088, 0.0], [-0.566, 0.227, 30.397]], "atoms_angstrom": ["W 8.43 7.44 -0.04", "W 8.78 10.18 0.13", "W 8.95 12.85 -0.12", "W 5.68 6.89 0.00", "W 6.01 9.58 -0.12", "W 6.33 12.21 -0.02", "W 6.47 14.90 -0.02", "W 2.95 6.19 -0.01", "W 3.06 8.84 0.07", "W 3.49 11.63 -0.04", "W 3.72 14.25 -0.04", "W 0.26 5.52 0.09", "W 0.46 8.25 -0.06", "W 0.83 10.99 0.04", "W 0.98 13.61 0.07", "W 9.59 6.54 2.21", "W 9.87 9.22 2.25", "W 6.89 5.85 2.17", "W 7.16 8.54 2.18", "W 7.42 11.24 2.22", "W 7.68 13.92 2.21", "W 4.45 7.88 2.15", "W 4.72 10.56 2.14", "W 4.98 13.25 2.16", "W 1.70 7.18 2.25", "W 1.99 9.88 2.20", "W 2.28 12.58 2.23", "W 2.51 15.27 2.19", "W -0.46 11.92 2.26", "W -0.23 14.59 2.25", "W 8.39 7.53 4.45", "W 8.64 10.22 4.46", "W 8.88 12.92 4.46", "W 5.67 6.85 4.42", "W 5.93 9.54 4.43", "W 6.19 12.24 4.44", "W 6.46 14.93 4.45", "W 2.97 6.19 4.42", "W 3.23 8.88 4.41", "W 3.49 11.57 4.39", "W 3.75 14.25 4.41", "W 0.24 5.51 4.49", "W 0.50 8.20 4.46", "W 0.75 10.89 4.45", "W 1.02 13.58 4.44", "W 9.59 6.50 6.76", "W 9.85 9.19 6.71", "W 6.92 5.84 6.66", "W 7.16 8.54 6.69", "W 7.42 11.23 6.71", "W 7.67 13.92 6.74", "W 4.44 7.85 6.67", "W 4.71 10.54 6.68", "W 4.97 13.25 6.65", "W 1.76 7.20 6.68", "W 2.04 9.88 6.63", "W 2.24 12.56 6.62", "W 2.51 15.24 6.64", "W -0.47 11.90 6.66", "W -0.22 14.58 6.67", "W 8.23 7.49 9.01", "W 8.66 10.24 8.89", "W 8.91 12.93 8.96", "W 5.61 6.89 8.78", "W 5.86 9.59 8.83", "W 6.08 12.22 8.90", "W 6.37 14.89 8.99", "W 2.93 6.06 8.85", "W 3.19 8.83 8.98", "W 3.47 11.63 8.82", "W 3.65 14.26 8.77", "W 0.38 5.50 8.95", "W 0.63 8.25 8.76", "W 0.74 10.85 8.82", "W 0.99 13.46 8.90", "O 13.82 18.40 10.20", "O 8.45 17.24 10.12", "O 14.01 10.98 10.76", "O 10.74 15.95 10.67", "O 13.62 15.79 10.41", "O 8.16 14.57 10.31", "O 11.33 10.74 10.85", "O 8.65 11.61 10.65", "Hf 15.46 12.15 11.61", "Hf 10.36 12.30 11.63", "Hf 16.55 7.14 11.68", "Hf 11.32 7.24 11.81", "Hf 12.09 15.06 12.06", "Hf 6.75 14.90 12.06", "Hf 12.83 10.09 12.15", "Hf 7.66 10.19 12.02", "O 15.58 13.96 12.72", "O 10.36 14.04 12.75", "O 16.63 8.91 12.65", "O 11.24 8.91 12.90", "O 14.30 11.37 13.22", "O 9.04 11.38 13.15", "O 15.22 6.32 13.01", "O 9.90 6.24 12.98", "O 11.64 11.44 13.27", "O 6.34 11.43 13.16", "O 12.57 6.35 13.24", "O 7.24 6.28 13.22", "O 12.97 13.99 13.58", "O 7.70 13.91 13.54", "O 13.91 8.88 13.47", "O 8.54 8.93 13.50", "Hf 14.71 15.01 14.24", "Hf 9.41 15.00 14.25", "Hf 15.59 9.95 14.18", "Hf 10.23 10.01 14.27", "Hf 12.97 12.25 14.72", "Hf 7.66 12.22 14.69", "Hf 13.83 7.23 14.69", "Hf 8.51 7.23 14.64", "O 14.71 13.30 15.35", "O 9.41 13.28 15.34", "O 15.59 8.23 15.29", "O 10.23 8.24 15.34", "O 10.69 15.89 15.72", "O 5.39 15.89 15.72", "O 11.54 10.85 15.74", "O 6.25 10.84 15.68", "O 13.34 15.91 15.76", "O 8.03 15.89 15.74", "O 14.21 10.83 15.80", "O 8.89 10.84 15.80", "O 12.06 13.30 16.19", "O 6.76 13.28 16.16", "O 12.90 8.26 16.14", "O 7.61 8.24 16.15", "Hf 15.62 12.22 16.83", "Hf 10.32 12.24 16.85", "Hf 16.46 7.19 16.83", "Hf 11.15 7.19 16.83", "Hf 12.06 15.04 17.27", "Hf 6.76 15.03 17.25", "Hf 12.91 9.99 17.27", "Hf 7.61 9.97 17.27", "O 15.62 13.97 17.92", "O 10.32 13.98 17.92", "O 16.45 8.93 17.91", "O 11.16 8.93 17.92", "O 14.33 11.37 18.31", "O 9.04 11.36 18.31", "O 15.17 6.32 18.28", "O 9.87 6.32 18.28", "O 11.68 11.37 18.38", "O 6.39 11.36 18.37", "O 12.52 6.34 18.36", "O 7.23 6.33 18.37", "O 12.96 13.98 18.76", "O 7.66 13.97 18.75", "O 13.81 8.93 18.75", "O 8.50 8.93 18.76", "Hf 14.71 15.01 19.42", "Hf 9.40 15.02 19.42", "Hf 15.55 9.98 19.43", "Hf 10.26 9.97 19.42", "Hf 12.96 12.24 19.86", "Hf 7.67 12.24 19.87", "Hf 13.80 7.20 19.85", "Hf 8.50 7.19 19.86", "O 14.70 13.28 20.52", "O 9.40 13.28 20.50", "O 15.55 8.24 20.51", "O 10.25 8.23 20.50", "O 10.69 15.89 20.86", "O 5.39 15.90 20.88", "O 11.54 10.83 20.88", "O 6.24 10.84 20.90", "O 13.34 15.90 20.95", "O 8.05 15.89 20.96", "O 14.19 10.85 20.98", "O 8.89 10.85 21.00", "O 12.03 13.28 21.31", "O 6.74 13.29 21.33", "O 12.90 8.25 21.34", "O 7.62 8.25 21.37", "Hf 15.61 12.22 22.03", "Hf 10.31 12.21 22.02", "Hf 16.46 7.21 22.02", "Hf 11.16 7.18 22.00", "Hf 12.06 15.02 22.41", "Hf 6.76 15.03 22.45", "Hf 12.92 9.98 22.45", "Hf 7.60 9.98 22.49", "O 15.62 13.96 23.11", "O 10.32 13.96 23.06", "O 16.45 8.93 23.14", "O 11.16 8.91 23.13", "O 14.33 11.36 23.52", "O 9.03 11.33 23.55", "O 15.19 6.34 23.47", "O 9.87 6.34 23.47", "O 11.68 11.37 23.49", "O 6.38 11.36 23.57", "O 12.54 6.33 23.48", "O 7.24 6.33 23.55", "O 12.99 13.98 23.86", "O 7.66 13.95 23.88", "O 13.82 8.92 23.94", "O 8.48 8.91 24.00", "Hf 14.72 15.05 24.57", "Hf 9.41 15.01 24.54", "Hf 15.53 9.95 24.65", "Hf 10.24 9.91 24.59", "Hf 12.89 12.28 25.00", "Hf 7.60 12.25 25.08", "Hf 13.85 7.16 25.03", "Hf 8.52 7.17 25.12", "O 14.54 13.40 25.75", "O 9.30 13.30 25.64", "O 15.53 8.24 25.80", "O 10.21 8.26 25.84", "O 10.76 15.86 25.93", "O 5.46 15.86 26.05", "O 11.45 10.87 25.95", "O 6.14 10.86 26.11", "O 13.40 15.89 26.13", "O 8.11 15.86 26.07", "O 14.09 10.98 26.28", "O 8.71 10.95 26.50", "O 11.86 13.31 26.35", "O 6.52 13.35 26.37", "O 12.86 8.31 26.39", "O 7.50 8.26 26.58", "Hf 15.48 12.43 27.24", "Hf 10.13 12.43 27.28", "Hf 16.54 6.99 27.21", "Hf 11.36 7.01 27.14", "Hf 12.40 14.80 27.69", "Hf 7.16 14.87 27.71", "Hf 12.62 10.01 27.44", "Hf 7.36 9.96 27.67", "O 19.26 16.03 28.49", "O 11.34 16.44 28.40", "O 16.35 8.45 28.70", "O 11.21 11.13 28.45", "O 16.20 13.80 28.71", "O 10.82 13.88 28.50", "O 13.70 13.13 28.55", "O 8.39 13.26 28.29", "O 7.81 3.38 10.63", "O 2.07 8.49 10.76", "O 9.87 -1.14 10.51", "O 3.07 3.33 10.91", "O 7.69 6.22 10.71", "O 7.83 0.74 10.60", "O 8.77 9.02 29.02", "O 1.01 8.57 28.61", "O 7.49 1.05 28.64", "O 7.65 6.34 28.65", "O 3.38 10.25 29.03", "O 5.06 5.78 28.69"]}, "run_times": ["relaxation with r²SCAN (255 atoms): 265 s on 16 vCPUs (AMD EPYC).", "single point with r²SCAN (255 atoms): 797 s on 32 vCPUs (AMD EPYC).", "single point with HSE06 (255 atoms): 220 s on one H200.", "single point with LAK (255 atoms): 1,233 s on 32 vCPUs (AMD EPYC).", "single point with PBEsol (255 atoms): 559 s on 32 vCPUs (AMD EPYC)."]}